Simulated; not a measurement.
{"property": "capture of carriers at a defect's level", "host": "4H-SiC", "formula": "SiC", "space_group": "P6_3mc", "defect": "Al on a site of Si next to Cl on a site of C", "symbol": "Al_Si–Cl_C", "level": "(-1/-2)", "lies_on": "the hexagonal site of C and the quasi-cubic site of Si", "series": ["Capture at the levels of Al_Si–Cl_C in 4H-SiC", "Capture at the (-1/-2) level of Al_Si in 4H-SiC, alone and with a neighbouring defect", "Capture at the (-1/-2) level of Cl_C in 4H-SiC, alone and with a neighbouring defect"], "method": "Every value is calculated by DFT, and not measured, in our plane-wave PAW DFT code. Each is under its method's name: the screened hybrid HSE06; DD-r²SCAN, which is r²SCAN with a share of 1/ε∞ = 0.151 of unscreened exact exchange; the middle-range hybrid HISS; or plain r²SCAN, whose gap is too narrow. The cell has 160 sites, on r²SCAN's lattice, with a shifted 2×2×2 k-mesh and smooth cutoffs centred on 390 eV (HSE06, DD-r²SCAN, HISS and r²SCAN). Each charge's start came from a search of many sites, shapes and spins in r²SCAN and HSE06, on an earlier build. HSE06 relaxed those starts. To find two states that a downhill path joins, one charge's structure is then given the other charge and relaxed. Each method relaxed both states at those spins, and followed each along the line through the minima, with closed shells kept unpolarised. Lower electronic states were searched for at both minima's structures, and not at the other points. The points take a looser SCF tolerance than the default, which moved a test's energy by under 0.2 meV. Where the carrier leaves its orbital on the defect, the difference of the two curves is extended as a straight line. Levels have Kumagai and Oba's correction (Phys. Rev. B 89, 195205), and count from that method's own band edges. The ions beyond the cell are added, as a second vibration that a point charge displaces, to the relaxation energies, Huang–Rhys factors, light, barriers and cross-sections. Cross-sections follow Alkauskas, Yan and Van de Walle (Phys. Rev. B 90, 075202), on each method's anharmonic curves. All take HSE06's electron–phonon coupling with the bands within 26 meV of the edge, uncorrected for the cell's charge, and a point charge's Sommerfeld factor at HSE06's harmonic mean mass. That analysis is by our own code. There is no spin–orbit coupling, dispersion term, vibrational entropy or narrowing of the gap by vibrations.", "lab_check": {"result": "This kind missed most of the marks that were set before it was compared with measurements. Only its levels passed. The figures are HSE06's, mostly for Si, Ge and GaN, and no gate oxide or silicon nitride was checked.", "levels": "Passed in HSE06 and DD-r²SCAN, and missed in the other two. 55 of 57 were found, and missed by 0.13 eV on average (10% of the gap), and by up to 0.67. DD-r²SCAN's missed by 0.13, HISS's by 0.18 and r²SCAN's by 0.28. Differences within a host missed by 0.14 eV, which is 90% of their mean size, though those over 0.2 eV had the right sign in 93% of pairs. The only three in oxides (Ga₂O₃ and ZnO) were all about 0.4 eV too shallow (34 to 71% of their depth). HSE06's gaps of GaN and AlN are 8% too narrow, and the other hybrids' 5 to 16% too wide. Oxides' gaps may be further off.", "relaxation_energies": "Missed. 20 were too large by 0.17 eV on average (53% of the measured mean), as an offset and not a factor, and the other hybrids' were larger still. In GaN about 0.07 eV of that comes from how the measured ones are defined. Changes within a host were good to 28%, and those over 0.1 eV had the right sign in 96% of pairs. Ten phonon energies were 37% too low, largely as they leave out the ions beyond the cell.", "light": "Missed. All 16 energies were too low, by 0.45 eV on average (17%; DD-r²SCAN's missed by 12% and HISS's by 11%) and by up to 1.3 in ZnO, though changes over 0.2 eV within a host all had the right sign. Ten widths in GaN were within 11% on average, but their order was unreliable.", "cross_sections": "Missed badly. 30 of 44 got a value. The 16 that release under three times their relaxation energy were off by a median factor of 10, and by up to 10⁵. The other 14 were off by a median factor of about 6,000, and by up to 10¹⁰ or more, nearly all too low, as were all 7 at attractive centres.", "barriers": "Missed. The cross-sections' own had a value for only 11, which missed by 0.02 eV on average, or as much as their size. Of the 16 classical barriers on the curves, 8 were under 0.1 eV, and the rest were 0.12 to 2.3 eV. So a high barrier or a small cross-section here doesn't show that the real capture is slow."}, "known_error": "A random sample, of 69 levels of 25 defects, was repeated in HSE06 in a cell about twice as large, at one k-point. In gaps over 2 eV the levels moved by 0.3% of the gap on average, the relaxation energies by 1.5% of their mean and the barriers by 5% of theirs. In narrower gaps those were 1.3%, 7% and 27%, the last mostly in a few cases. Cross-sections typically moved under twofold, but at worst by over 10⁵ (in Ge). By the later, fuller set of those repeats, about one in nine distances between the minima, and one in seven Huang–Rhys factors, moved by 10% or more. Searching 26 crossings in all coordinates changed their barriers by about 20% of their mean, and lowered 5 by over 0.1 eV. In a small cell, VASP's HSE06 repeated 172 sums of the two relaxation energies to 0.3% of their mean in the wider gaps, and to 0.5% in the narrower. In one more it ended in another electronic state, and was 55% higher. A barrier that rests on an extended curve is rough. Searching 61 defects again, with three times the random moves, found a lower state at 7 of their 183 stable charges (4%).", "definitions": "Q is the mass-weighted distance along the straight line from the higher charge's minimum (x = 0) to the lower's (x = 1). A charge's relaxation energy is its energy at the other's structure above its own minimum. Its phonon energy is from the cell's curvature along Q about that minimum, and its Huang–Rhys factor counts the phonons in its relaxation. A barrier on the curves is the least classical energy at which the two states meet, with the carrier at its band's edge. Tunnelling or a crossing off the line can make a real activation energy far lower, and a repulsive centre's field adds to it. Marcus's is (released − λ)²/4λ, for the mean relaxation energy λ, where the two are within twofold. A capture is inverted if it releases more than the final charge's relaxation energy. Light's energies are vertical ones, between the level and that band's edge. They're given where they lie in the gap and both charges keep the carrier on the defect, and don't show that it glows. A width is at half height, for a Gaussian. It takes one vibration along the line for all those in the cell, and so is narrower than they would give wherever soft and stiff ones both take part. A cross-section is for direct capture by many phonons alone, into one final structure, and is the coefficient over √(3kT/m), with the density-of-states mass. It leaves out capture through excited or hydrogen-like states, other vibrations, Auger capture and light, so a real one can be far larger. The carrier is taken to be in its band, though many oxides trap holes by themselves. A host's atom between the sites, with an empty site beside it, has sometimes just swung aside by about 1 Å, with its bonds whole. A small v is a vacancy.", "notes_with_values_in_HSE06_unless_they_name_another_method": ["Some of these results are doubtful; see the notes after them."], "band_gap_eV": {"HSE06": 3.14, "DD-r²SCAN": 3.5, "HISS": 3.68, "r²SCAN": 2.61}, "level_above_valence_band_eV": {"HSE06": 3.11, "DD-r²SCAN": 3.29, "HISS": 3.51, "r²SCAN": 2.7}, "distance_between_the_minima_u½Å": {"HSE06": 1.03, "DD-r²SCAN": 1.04, "HISS": 1.05, "r²SCAN": 1.02}, "longest_move_of_an_atom_Å": {"HSE06": 0.14, "DD-r²SCAN": 0.13, "HISS": 0.13, "r²SCAN": 0.14}, "part_of_each_relaxation_energy_from_ions_beyond_the_cell_eV": 0.09, "states": [{"charge": -1, "net_spin_μB": 1, "structure_in_HSE06": "One Cl lies on a 4-fold site of C, with 3 Si at 2.17 to 2.60 Å and 1 Al at 2.25 Å. One Al lies 0.30 Å from a 4-fold site of Si, with 3 C at 1.92 Å and 1 Cl at 2.25 Å. Those two atoms are 2.25 Å apart. Of the host's other atoms, these have drawn together: Si–Si from 3.08 to 2.49 Å, Si–Si from 3.08 to 2.47 Å and Si–Si from 3.08 to 2.47 Å.", "relaxation_energy_eV": {"HSE06": 0.56, "DD-r²SCAN": 0.6, "HISS": 0.65, "r²SCAN": 0.52}, "phonon_energy_meV": {"HSE06": 58, "DD-r²SCAN": 60, "HISS": 62, "r²SCAN": 57}, "Huang_Rhys_factor": {"HSE06": 8.9, "DD-r²SCAN": 9.3, "HISS": 9.7, "r²SCAN": 8.3}}, {"charge": -2, "net_spin_μB": 0, "structure_in_HSE06": "One Cl lies on a 4-fold site of C, with 3 Si at 2.14 to 2.61 Å and 1 Al at 2.23 Å. One Al lies on a 4-fold site of Si, with 3 C at 1.92 to 1.93 Å and 1 Cl at 2.23 Å. Those two atoms are 2.23 Å apart. Of the host's other atoms, these have drawn together: Si–Si from 3.08 to 2.49 Å, Si–Si from 3.08 to 2.47 Å, Si–Si from 3.08 to 2.47 Å, Si–Si from 3.08 to 2.48 Å and Si–Si from 3.08 to 2.49 Å, and 1 more pairs.", "relaxation_energy_eV": {"HSE06": 0.44, "DD-r²SCAN": 0.49, "HISS": 0.53, "r²SCAN": 0.41}, "phonon_energy_meV": {"HSE06": 60, "DD-r²SCAN": 62, "HISS": 64, "r²SCAN": 58}, "Huang_Rhys_factor": {"HSE06": 6.7, "DD-r²SCAN": 7.2, "HISS": 7.6, "r²SCAN": 6.3}}], "electron_capture": {"reaction": "Al_Si–Cl_C(-1) + e⁻ → Al_Si–Cl_C(-2)", "centre": "repulsive", "energy_released_eV": {"HSE06": 0.03, "DD-r²SCAN": 0.21, "HISS": 0.17, "r²SCAN": -0.09}, "barrier_on_the_curves_eV": {"DD-r²SCAN": 0.05, "HISS": 0.07}, "Marcus's_barrier_eV": {"HSE06": 0.11, "DD-r²SCAN": 0.05, "HISS": 0.07, "r²SCAN": 0.17}, "absorbed_light_that_frees_the_carrier_eV": {"HSE06": 0.59, "DD-r²SCAN": 0.82, "HISS": 0.82, "r²SCAN": 0.43}, "direct_multiphonon_cross_section_at_300_K_cm²": {"HSE06": 3.8e-18, "DD-r²SCAN": 5.5e-17, "HISS": 2.1e-17, "r²SCAN": 1.8e-19}, "its_range_among_the_hybrids_in_decades": 1.2, "in_HSE06": {"coupling_eV_per_u½Å": 0.11, "coupling_taken_at": "Al_Si–Cl_C(-2)", "Sommerfeld_factor_at_300_K": 0.014, "coefficient_at_300_K_cm³_per_s": 7.6e-11, "cross_section_cm²": {"150 K": 4.7e-19, "450 K": 1.3e-17}, "its_activation_energy_near_300_K_eV": 0.08}}, "hole_capture": {"reaction": "Al_Si–Cl_C(-2) + h⁺ → Al_Si–Cl_C(-1)", "centre": "attractive", "energy_released_eV": {"HSE06": 3.11, "DD-r²SCAN": 3.29, "HISS": 3.51, "r²SCAN": 2.7}, "barrier_rests_on_an_extended_curve_in": "HSE06, DD-r²SCAN, HISS and r²SCAN", "barrier_on_the_curves_eV": {"HSE06": "over 2.5", "DD-r²SCAN": "over 2.5", "HISS": "over 2.5", "r²SCAN": "over 2.5"}, "Marcus's_barrier_eV": {"HSE06": "over 2.5", "DD-r²SCAN": "over 2.5", "HISS": "over 2.5", "r²SCAN": "over 2.5"}, "emitted_light_eV": {"HSE06": 2.55, "DD-r²SCAN": 2.69, "HISS": 2.86, "r²SCAN": 2.18}, "its_width_at_0_K_eV": {"HSE06": 0.48, "DD-r²SCAN": 0.51, "HISS": 0.53}, "doubts_on_the_cross_section": "In HSE06 the capture releases over three times its relaxation energy, where one vibration gives far too little, and other routes usually take over. The coupling along the line is very weak, as it is where symmetry forbids it, so other vibrations, or a band just past the edge, may carry the capture. An attractive centre often captures much faster through its hydrogen-like states.", "direct_multiphonon_cross_section_at_300_K_cm²": {"HSE06": "under 1e-24", "DD-r²SCAN": "under 1e-24", "HISS": "under 1e-24", "r²SCAN": "under 1e-24"}, "in_HSE06": {"coupling_eV_per_u½Å": 0.0016, "coupling_taken_at": "Al_Si–Cl_C(-1)", "Sommerfeld_factor_at_300_K": 27.0}}, "agreement_between_methods": {"the_level_lies": {"in the gap's upper half": "HSE06, DD-r²SCAN and HISS", "outside the gap": "r²SCAN"}, "the_lower_barrier_on_the_curves_is": {"the electron's": "HSE06, DD-r²SCAN, HISS and r²SCAN"}, "the_electron's_capture_is": {"not inverted": "HSE06, DD-r²SCAN, HISS and r²SCAN"}, "the_hole's_capture_is": {"inverted": "HSE06, DD-r²SCAN, HISS and r²SCAN"}, "range_of_λ_among_the_hybrids_as_percent_of_its_mean": 16}, "atoms_in_HSE06": {"orbital_that_takes_the_carrier": "By Löwdin's projections at x = 0.5 and one k-point, which can make like atoms differ, it has 33% on Si2 (mostly p), and 24% on the half of the atoms that is furthest from the defect.", "bonds_and_near_distances_that_change_most_Å_from_-1_to_-2": ["Si2–Si4 2.646 → 2.485", "Si2–Si3 2.647 → 2.487", "Si2–Si5 2.631 → 2.473", "Si2–Cl1 2.466 → 2.615", "Si3–C4 1.891 → 1.940", "Si4–C5 1.890 → 1.938"], "columns": "atom | place at x = 0, in Å from the defect's middle | move to x = 1, in Å | moments at x = 0 and 1, in μB | Bader charges likewise", "nearest_atoms": ["Cl1 | -0.92 -0.53 -0.37 | -0.01 0.00 0.01 | 0.02 0.00 | -0.92 -0.92", "Al1 | 0.92 0.53 0.37 | -0.01 -0.01 -0.01 | 0.00 0.00 | 2.38 2.38", "C1 | 2.31 -0.55 -0.39 | 0.00 0.00 0.01 | 0.00 0.00 | -2.92 -2.92", "C2 | 0.67 2.28 -0.39 | 0.00 0.00 0.01 | 0.00 0.00 | -2.92 -2.93", "C3 | 0.68 0.39 2.27 | 0.00 0.00 0.00 | 0.00 0.00 | -2.92 -2.93", "Si1 | -2.65 0.53 0.38 | 0.01 -0.01 0.00 | 0.00 0.00 | 2.86 2.86", "Si2 | -0.86 -0.50 -2.83 | 0.00 0.00 -0.14 | 0.26 0.00 | 2.43 1.93", "Si3 | -2.40 0.38 -4.80 | 0.05 -0.03 0.02 | 0.07 0.00 | 2.84 2.81", "Si4 | -0.87 -2.28 -4.80 | 0.00 0.06 0.02 | 0.07 0.00 | 2.84 2.81", "Si5 | 0.67 0.38 -4.79 | -0.05 -0.03 0.02 | 0.07 0.00 | 2.84 2.81", "C4 | -3.95 1.27 -5.41 | 0.01 -0.01 0.00 | 0.01 0.00 | -2.86 -2.85", "C5 | -0.87 -4.07 -5.41 | 0.00 0.02 0.00 | 0.01 0.00 | -2.86 -2.85"]}, "curves_in_HSE06": {"columns": "x | Q in u½Å | the cell's energy in eV above its own minimum, of Al_Si–Cl_C(-1) | of Al_Si–Cl_C(-2). Brackets mark a point that the curve leaves out, as one charge's electrons are changing their state there or before it, and a dash one that wasn't obtained.", "points": ["-3.26 | -3.37 | 3.255 | –", "-2.07 | -2.14 | 1.228 | –", "-1.25 | -1.29 | 0.559 | (1.236)", "-0.56 | -0.58 | 0.125 | 0.741", "0.00 | 0.00 | 0.000 | 0.355", "0.25 | 0.26 | 0.027 | 0.213", "0.50 | 0.52 | 0.112 | 0.101", "0.75 | 0.78 | 0.259 | 0.027", "1.00 | 1.03 | 0.470 | 0.000", "1.58 | 1.63 | (0.629) | 0.172", "2.06 | 2.13 | – | 0.630", "2.54 | 2.62 | – | 1.424", "3.01 | 3.12 | – | 2.623"]}, "host_crystal": {"primitive_cell_Å": ["3.0779 0.0000 0.0000", "-1.5390 2.6655 0.0000", "0.0000 0.0000 10.0772"], "supercell_matrix": [[0, 4, 0], [2, -1, -1], [-5, -2, 0]], "nearest_image_Å": 12.3, "means_over_directions_in_r²SCAN": {"optical_permittivity": 6.64, "static_permittivity": 10.0, "mean_longitudinal_optical_phonon_meV": 121}, "masses_of_one_band_and_valley_in_HSE06": {"electron": {"density_of_states": 0.35, "harmonic_mean": 0.34}, "hole": {"density_of_states": 1.6, "harmonic_mean": 0.68}}}, "notes_on_the_results": {"notes_with_values_in_HSE06_unless_they_name_another_method": ["In HSE06, DD-r²SCAN and r²SCAN part of the carrier's orbital lies far from the defect's middle, so its values may depend on the cell's size.", "In r²SCAN the level lies outside the gap, so one of the two charges would give up its carrier to a band.", "In r²SCAN the carrier changes its orbital on the defect between the minima. The curves keep to one orbital, so barriers beyond that change are less sure."]}, "run_times": ["HSE06 relaxation and search for lower electronic states in our DFT code, 3 runs (160 atoms): 23 to 32 s each on one H100.", "HSE06 in our DFT code: both charges' relaxations, the points of both curves, and the searches for lower electronic states (160 atoms): 154 s on one H100.", "HSE06 relaxation of the perfect supercell, and band edges in the primitive cell, in our DFT code (160 atoms): 12 s on one H200.", "HSE06 electron–phonon couplings with the band edges in our DFT code (160 atoms): 95 s on one H100.", "DD-r²SCAN in our DFT code: both charges' relaxations, the points of both curves, and the searches for lower electronic states (160 atoms): 236 s on one H100.", "DD-r²SCAN relaxation of the perfect supercell, and band edges in the primitive cell, in our DFT code (160 atoms): 15 s on one H100.", "HISS in our DFT code: both charges' relaxations, the points of both curves, and the searches for lower electronic states (160 atoms): 205 s on one H100.", "HISS relaxation of the perfect supercell, and band edges in the primitive cell, in our DFT code (160 atoms): 33 s on one H200.", "r²SCAN in our DFT code: both charges' relaxations, the points of both curves, and the searches for lower electronic states (160 atoms): 1,392 s on 32 vCPUs (AMD EPYC 9755).", "r²SCAN relaxation of the perfect supercell, and band edges in the primitive cell, in our DFT code (160 atoms): 17 s on 32 vCPUs (AMD EPYC)."]}